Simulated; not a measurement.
{"formula": "Sr8Co4Fe4O23", "space_group": "Imm2", "property": "Bader charges", "method": {"name": "r²SCAN+U (U = 2.3 eV on Co and 2.5 eV on Fe), with Bader's analysis of the density", "program": "our DFT code", "known_error": "In our tests on over 100 crystals, our DFT code's and VASP's mean charges of an element differed by 0.01 e in the median, and by about 0.3 e at most, in perchlorates, where our DFT code's match a calculation with all the electrons."}, "notes": ["Sites are numbered by element in the order of the structure's list, and are given only where an element's atoms differ by 0.05 e or more.", "A Bader charge is not an oxidation state: in a salt it's usually smaller, and in an alloy it also counts how the atoms share the space.", "Our own script averages the atoms' charges, and gives any maximum of the density on a bond between two like atoms of a non-metal or metalloid to those atoms.", "Electrons between the atoms, as in an electride, count as an atom's unless the density has a maximum there.", "The remaining notes are on the crystal's structure and ground state.", "r²SCAN+U can choose the wrong magnetic order, or give one to a crystal that really has none.", "With a U, an order of the d orbitals can distort a crystal far more than it really does."], "caution": "The crystal's structure or ground state is in some doubt; see the notes after the results.", "values": {"mean_charges_e": {"Sr": 1.63, "Co": 1.66, "Fe": 1.95, "O": -1.19}, "charges_of_unlike_sites_e": {"Co1": 1.76, "Co2": 1.59, "Co3": 1.65, "Co4": 1.66, "O1": -1.14, "O2": -1.14, "O3": -1.18, "O4": -1.17, "O5": -1.2, "O6": -1.21, "O7": -1.2, "O8": -1.22}, "mean_basin_volumes_Å3": {"Sr": 15.1, "Co": 7.7, "Fe": 6.9, "O": 12.0}}, "structure": {"cell": {"a": 10.91, "b": 10.912, "c": 7.645}, "sites": [["Sr", "4c", 0.2405, 0, 0], ["Sr", "4c", 0.2493, 0, 0.4998], ["Sr", "4d", 0, 0.2408, 0.5001], ["Sr", "4d", 0, 0.2495, 0.0014], ["Co", "2a", 0, 0, 0.2504], ["Co", "2a", 0, 0, 0.7504], ["Co", "2b", 0, 0.5, 0.2487], ["Co", "2b", 0, 0.5, 0.7541], ["Fe", "8e", 0.2495, 0.2511, 0.2507], ["O", "2a", 0, 0, 0.011], ["O", "2a", 0, 0, 0.4896], ["O", "2b", 0, 0.5, 0.9998], ["O", "8e", 0.1183, 0.3833, 0.7185], ["O", "8e", 0.1191, 0.3801, 0.2772], ["O", "8e", 0.1257, 0.1262, 0.7502], ["O", "8e", 0.1281, 0.1277, 0.2502], ["O", "8e", 0.2384, 0.2616, 0]], "relaxed_in": "r²SCAN+U (U = 2.3 eV on Co and 2.5 eV on Fe)", "starting_structure": "a calculated one from the Materials Project"}, "ground_state": {"method": "r²SCAN+U", "program": "our DFT code", "energy_above_hull_meV_per_atom": 40, "magnetic_order": "ferrimagnetic", "kind_of_order_is_decided_in_this_method": false}, "notes_on_the_results": {"notes": ["The remaining notes are on the crystal's structure and ground state.", "The crystal's structure is within 0.1 Å of space group I-4m2.", "The crystal's relaxation began in space group I4/mmm with 39 atoms in the primitive cell, and didn't keep that symmetry.", "The crystal comes out as a metal with its U, which suits insulators: a U favours moments, and an order of charges or orbitals that would open a gap can be missed."]}, "run_times": {"this_property": ["Our DFT code, r²SCAN+U single point with Bader charges (39 atoms, 224 k-points, spin-polarised): 9.1 min on 16 vCPUs (AMD EPYC)."]}}